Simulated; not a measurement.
{"material": "monolayer phosphorene on CuZn(110)", "family": "contacts to monolayer semiconductors", "design": {"channel": "phosphorene", "contact": "CuZn", "face": null}, "system": "monolayer phosphorene on CuZn(110)", "channel": "phosphorene", "contact": "CuZn", "contact_structure": "B2", "contact_face": "(110)", "method": "One unstrained sheet on a slab of the contact, relaxed in r²SCAN+rVV10 by our DFT code, with 0.1 eV of Gaussian smearing, from a structure that the learned potential PET-MAD had chosen and relaxed. The free sheet's HSE06 band edges, with spin–orbit shifts from r²SCAN in VASP, are placed by the electrostatic potential at the sheet's innermost atoms. The values are the cells' weighted mean.", "check_against_measurements": {"summary": "Against published spectra of 18 monolayers on clean conductors (such as those of Bruix et al.), hole barriers were 0.20 eV off (root mean square, and 0.64 at worst), and the change from one channel to another 0.13 eV off, while three monolayer transistors' electron barriers (Xing et al. and Liu et al.) were 0.16 to 0.63 eV under the calculated ones. The change from one contact to another is much less sure: in those spectra it was 0.23 eV off, no better than predicting no change (0.20), and in devices, mostly of thicker flakes that were calculated as one sheet, it was 0.34 eV off against 0.42, a gain that rests on one laboratory's series, with only 5 of 14 large calculated changes measured at half their size or more. One more measured contact gave no result, as its relaxation didn't settle. A later comparison, with one spectrum each of MoSSe, WSSe, PtTe₂, phosphorene, arsenene and PbI₂ (such as that of Sakano et al.), was worse: their hole barriers were 0.38 eV off (0.73 for phosphorene), and a change of channel 0.41 eV, against 0.73 for predicting none. Beyond those, only the dichalcogenides of Mo and W, PtSe₂, InSe and GaSe were compared. The other properties, the metallic compounds and most of the other contacts weren't.", "properties": {"electron barrier": {"bar": "missed, with an error of 0.23 eV in a change of contact in spectra, against 0.20 for predicting no change, though it met the bar in devices and, over all the spectra, for a change of channel", "least_change_taken_as_resolved": "0.45 eV"}, "hole barrier": {"bar": "missed, with an error of 0.23 eV in a change of contact in spectra, against 0.20 for predicting no change, though it met the bar in devices and, over all the spectra, for a change of channel", "least_change_taken_as_resolved": "0.45 eV"}}, "failed": {"a barrier's change between two contacts, against spectra": "an error in a change of 0.23 eV, against a bar of 0.40 and 0.20 for predicting no change, though it beat that against devices"}}, "limits": "This is an ideal, clean and static contact to an undoped sheet, unlike a metal that is evaporated straight onto one. The free sheet's edges are moved rigidly, which leaves out the contact's screening of the gap and the mixing of their states. Barriers read from transistors can be far lower. Only pure Fe, Co and Ni have spin, and no charge density wave is looked for. The sheet can shift one thin slab's work function by up to about 0.3 eV.", "caution": "Some of these results are doubtful; see the notes after them.", "definitions": "The electron barrier is the sheet's conduction edge less the Fermi level, and the hole barrier the Fermi level less its valence edge. The spacing is between the two facing planes of atoms. The work of separation parts the two without letting either relax.", "free_sheet": {"structure": "black phosphorus", "lattice_A": [3.287, 4.587], "ionisation_energy_eV": 5.432, "electron_affinity_eV": 3.915}, "values": {"electron_barrier_eV": 0.491, "hole_barrier_eV": 1.026, "work_function_of_slab_underside_eV": 4.702, "vacuum_level_change_on_adding_sheet_eV": 0.001, "rigid_work_of_separation_J_per_m2": 1.014, "spacing_between_outer_planes_A": 2.505}, "cells": [{"contact_thickness": "5 planes", "contact_strains": [-0.0204, -0.0334], "area_A2": 45.22, "weight": 0.5, "values": {"electron_barrier_eV": 0.528, "hole_barrier_eV": 0.989, "work_function_of_slab_underside_eV": 4.676, "vacuum_level_change_on_adding_sheet_eV": 0.054, "rigid_work_of_separation_J_per_m2": 1.078, "spacing_between_outer_planes_A": 2.498}, "largest_force_eV_per_A": 0.008, "structure_from_learned_potential": {"cell_A": [[3.287, 4.587, 0.0], [-6.573, 4.587, 0.0], [0.0, 0.0, 27.587]], "symbols": ["P", "P", "P", "P", "P", "P", "P", "P", "P", "P", "P", "P", "Zn", "Zn", "Zn", "Zn", "Cu", "Cu", "Cu", "Cu", "Zn", "Zn", "Zn", "Zn", "Cu", "Cu", "Cu", "Cu", "Zn", "Zn", "Zn", "Zn", "Cu", "Cu", "Cu", "Cu", "Zn", "Zn", "Zn", "Zn", "Cu", "Cu", "Cu", "Cu", "Zn", "Zn", "Zn", "Zn", "Cu", "Cu", "Cu", "Cu"], "positions_A": [[-3.305, 4.956, 20.46], [-1.672, 6.416, 20.492], [-1.695, 7.242, 18.378], [-3.28, 8.77, 18.463], [-0.007, 0.44, 20.587], [1.664, 1.862, 20.581], [1.648, 2.708, 18.46], [0.062, 4.234, 18.382], [0.042, 5.059, 20.496], [1.676, 6.519, 20.453], [1.707, 7.345, 18.3], [-0.052, 8.717, 18.301], [-1.617, 4.588, 15.584], [1.618, 2.286, 15.745], [-3.313, 2.288, 15.582], [0.026, 0.004, 15.745], [-0.914, 2.252, 16.118], [-4.014, 4.624, 16.122], [0.789, 4.624, 16.145], [-2.431, 6.841, 16.142], [-3.287, 5.733, 13.98], [0.0, 3.44, 13.98], [-4.93, 3.44, 13.98], [-1.643, 1.147, 13.98], [-2.465, 3.44, 13.453], [0.822, 1.147, 13.453], [-0.822, 5.733, 13.453], [2.465, 3.44, 13.453], [1.643, 2.293, 11.33], [-1.643, 4.586, 11.33], [0.0, 0.0, 11.33], [-3.287, 2.293, 11.33], [-4.108, 4.586, 11.848], [-0.822, 2.293, 11.848], [-2.465, 6.88, 11.848], [0.822, 4.586, 11.848], [0.0, 3.44, 9.647], [-3.287, 5.733, 9.647], [-1.643, 1.147, 9.647], [-4.93, 3.44, 9.647], [0.822, 1.147, 9.162], [-2.465, 3.44, 9.162], [2.465, 3.44, 9.162], [-0.822, 5.733, 9.162], [-1.643, 4.586, 7.0], [1.643, 2.293, 7.0], [-3.287, 2.293, 7.0], [0.0, 0.0, 7.0], [-0.822, 2.293, 7.495], [-4.108, 4.586, 7.495], [0.822, 4.586, 7.495], [-2.465, 6.88, 7.495]]}, "structure_after_dft": {"cell_A": [[3.287, 4.587, 0.0], [-6.573, 4.587, 0.0], [0.0, 0.0, 27.587]], "symbols": ["P", "P", "P", "P", "P", "P", "P", "P", "P", "P", "P", "P", "Zn", "Zn", "Zn", "Zn", "Cu", "Cu", "Cu", "Cu", "Zn", "Zn", "Zn", "Zn", "Cu", "Cu", "Cu", "Cu", "Zn", "Zn", "Zn", "Zn", "Cu", "Cu", "Cu", "Cu", "Zn", "Zn", "Zn", "Zn", "Cu", "Cu", "Cu", "Cu", "Zn", "Zn", "Zn", "Zn", "Cu", "Cu", "Cu", "Cu"], "positions_A": [[-3.304, 4.938, 20.525], [-1.678, 6.417, 20.561], [-1.697, 7.195, 18.408], [-3.273, 8.765, 18.454], [-0.007, 0.442, 20.61], [1.667, 1.855, 20.611], [1.646, 2.703, 18.456], [0.07, 4.274, 18.409], [0.051, 5.054, 20.561], [1.678, 6.533, 20.523], [1.72, 7.34, 18.323], [-0.062, 8.717, 18.324], [-1.622, 4.602, 15.586], [1.629, 2.284, 15.766], [-3.305, 2.28, 15.586], [0.018, 0.013, 15.766], [-0.915, 2.283, 16.105], [-4.011, 4.599, 16.105], [0.768, 4.597, 16.133], [-2.408, 6.873, 16.131], [-3.287, 5.733, 13.974], [0.0, 3.44, 13.974], [-4.93, 3.44, 13.974], [-1.643, 1.147, 13.974], [-2.465, 3.44, 13.457], [0.822, 1.147, 13.457], [-0.822, 5.733, 13.457], [2.465, 3.44, 13.457], [1.643, 2.293, 11.326], [-1.643, 4.586, 11.326], [0.0, 0.0, 11.326], [-3.287, 2.293, 11.326], [-4.108, 4.586, 11.846], [-0.822, 2.293, 11.846], [-2.465, 6.88, 11.846], [0.822, 4.586, 11.846], [0.0, 3.44, 9.638], [-3.287, 5.733, 9.638], [-1.643, 1.147, 9.638], [-4.93, 3.44, 9.638], [0.822, 1.147, 9.142], [-2.465, 3.44, 9.142], [2.465, 3.44, 9.142], [-0.822, 5.733, 9.142], [-1.643, 4.586, 6.98], [1.643, 2.293, 6.98], [-3.287, 2.293, 6.98], [0.0, 0.0, 6.98], [-0.822, 2.293, 7.493], [-4.108, 4.586, 7.493], [0.822, 4.586, 7.493], [-2.465, 6.88, 7.493]]}}, {"contact_thickness": "6 planes", "contact_strains": [-0.0204, -0.0334], "area_A2": 45.22, "weight": 0.5, "values": {"electron_barrier_eV": 0.454, "hole_barrier_eV": 1.063, "work_function_of_slab_underside_eV": 4.728, "vacuum_level_change_on_adding_sheet_eV": -0.053, "rigid_work_of_separation_J_per_m2": 0.951, "spacing_between_outer_planes_A": 2.511}, "largest_force_eV_per_A": 0.023, "structure_from_learned_potential": {"cell_A": [[3.287, 4.587, 0.0], [-6.573, 4.587, 0.0], [0.0, 0.0, 29.769]], "symbols": ["P", "P", "P", "P", "P", "P", "P", "P", "P", "P", "P", "P", "Zn", "Zn", "Zn", "Zn", "Cu", "Cu", "Cu", "Cu", "Zn", "Zn", "Zn", "Zn", "Cu", "Cu", "Cu", "Cu", "Zn", "Zn", "Zn", "Zn", "Cu", "Cu", "Cu", "Cu", "Zn", "Zn", "Zn", "Zn", "Cu", "Cu", "Cu", "Cu", "Zn", "Zn", "Zn", "Zn", "Cu", "Cu", "Cu", "Cu", "Zn", "Zn", "Zn", "Zn", "Cu", "Cu", "Cu", "Cu"], "positions_A": [[-2.416, 5.05, 22.768], [-0.77, 6.503, 22.708], [-0.774, 7.345, 20.579], [-2.496, 8.723, 20.579], [0.79, 0.392, 22.713], [2.437, 1.844, 22.759], [2.45, 2.642, 20.636], [0.846, 4.176, 20.399], [0.832, 5.029, 22.587], [2.476, 6.454, 22.584], [2.459, 7.308, 20.402], [0.854, 8.836, 20.642], [-1.715, 4.657, 18.224], [1.708, 2.222, 18.226], [-3.322, 2.248, 18.236], [0.028, 0.044, 18.236], [-0.827, 2.325, 17.92], [-4.122, 4.54, 17.706], [0.823, 4.553, 17.92], [-2.456, 6.926, 17.705], [-3.287, 5.733, 15.649], [0.0, 3.44, 15.649], [-4.93, 3.44, 15.649], [-1.643, 1.147, 15.649], [-2.465, 3.44, 16.154], [0.822, 1.147, 16.154], [-0.822, 5.733, 16.154], [2.465, 3.44, 16.154], [1.643, 2.293, 13.963], [-1.643, 4.586, 13.963], [0.0, 0.0, 13.963], [-3.287, 2.293, 13.963], [-4.108, 4.586, 13.466], [-0.822, 2.293, 13.466], [-2.465, 6.88, 13.466], [0.822, 4.586, 13.466], [0.0, 3.44, 11.339], [-3.287, 5.733, 11.339], [-1.643, 1.147, 11.339], [-4.93, 3.44, 11.339], [0.822, 1.147, 11.834], [-2.465, 3.44, 11.834], [2.465, 3.44, 11.834], [-0.822, 5.733, 11.834], [-1.643, 4.586, 9.638], [1.643, 2.293, 9.638], [-3.287, 2.293, 9.638], [0.0, 0.0, 9.638], [-0.822, 2.293, 9.165], [-4.108, 4.586, 9.165], [0.822, 4.586, 9.165], [-2.465, 6.88, 9.165], [-3.287, 5.733, 7.0], [0.0, 3.44, 7.0], [-4.93, 3.44, 7.0], [-1.643, 1.147, 7.0], [-2.465, 3.44, 7.489], [0.822, 1.147, 7.489], [-0.822, 5.733, 7.489], [2.465, 3.44, 7.489]]}, "structure_after_dft": {"cell_A": [[3.287, 4.587, 0.0], [-6.573, 4.587, 0.0], [0.0, 0.0, 29.769]], "symbols": ["P", "P", "P", "P", "P", "P", "P", "P", "P", "P", "P", "P", "Zn", "Zn", "Zn", "Zn", "Cu", "Cu", "Cu", "Cu", "Zn", "Zn", "Zn", "Zn", "Cu", "Cu", "Cu", "Cu", "Zn", "Zn", "Zn", "Zn", "Cu", "Cu", "Cu", "Cu", "Zn", "Zn", "Zn", "Zn", "Cu", "Cu", "Cu", "Cu", "Zn", "Zn", "Zn", "Zn", "Cu", "Cu", "Cu", "Cu", "Zn", "Zn", "Zn", "Zn", "Cu", "Cu", "Cu", "Cu"], "positions_A": [[-2.411, 5.043, 22.766], [-0.768, 6.511, 22.708], [-0.755, 7.342, 20.533], [-2.511, 8.717, 20.534], [0.79, 0.375, 22.711], [2.433, 1.843, 22.764], [2.445, 2.59, 20.604], [0.848, 4.168, 20.39], [0.83, 5.02, 22.604], [2.479, 6.452, 22.606], [2.459, 7.301, 20.393], [0.864, 8.88, 20.606], [-1.685, 4.646, 18.163], [1.688, 2.236, 18.159], [-3.331, 2.248, 18.166], [0.048, 0.047, 18.166], [-0.826, 2.334, 17.957], [-4.096, 4.553, 17.713], [0.832, 4.549, 17.957], [-2.476, 6.914, 17.712], [-3.287, 5.733, 15.685], [0.0, 3.44, 15.685], [-4.93, 3.44, 15.685], [-1.643, 1.147, 15.685], [-2.465, 3.44, 16.097], [0.822, 1.147, 16.097], [-0.822, 5.733, 16.097], [2.465, 3.44, 16.097], [1.643, 2.293, 13.944], [-1.643, 4.586, 13.944], [0.0, 0.0, 13.944], [-3.287, 2.293, 13.944], [-4.108, 4.586, 13.513], [-0.822, 2.293, 13.513], [-2.465, 6.88, 13.513], [0.822, 4.586, 13.513], [0.0, 3.44, 11.376], [-3.287, 5.733, 11.376], [-1.643, 1.147, 11.376], [-4.93, 3.44, 11.376], [0.822, 1.147, 11.833], [-2.465, 3.44, 11.833], [2.465, 3.44, 11.833], [-0.822, 5.733, 11.833], [-1.643, 4.586, 9.652], [1.643, 2.293, 9.652], [-3.287, 2.293, 9.652], [0.0, 0.0, 9.652], [-0.822, 2.293, 9.187], [-4.108, 4.586, 9.187], [0.822, 4.586, 9.187], [-2.465, 6.88, 9.187], [-3.287, 5.733, 7.023], [0.0, 3.44, 7.023], [-4.93, 3.44, 7.023], [-1.643, 1.147, 7.023], [-2.465, 3.44, 7.515], [0.822, 1.147, 7.515], [-0.822, 5.733, 7.515], [2.465, 3.44, 7.515]]}}], "notes_on_the_results": {"notes": ["the sheet is chemically bound, by over 1 J/m², so mixed states may lie in its gap, and the barriers only say where the free sheet's edges would lie"]}, "run_times": ["starting structure from the learned potential PET-MAD, 2 runs (52 to 60 atoms): 32 to 58 s each on 16 vCPUs (AMD EPYC).", "r²SCAN+rVV10 relaxation in our DFT code, 2 runs (52 to 60 atoms): 170 to 281 s each on 16 vCPUs (AMD EPYC, Intel Xeon).", "r²SCAN+rVV10 single point in our DFT code, 2 runs (52 to 60 atoms): 149 to 217 s each on 16 vCPUs (AMD EPYC, Intel Xeon).", "r²SCAN+rVV10 single points on the whole and its two parts in our DFT code, 2 runs (52 to 60 atoms): 223 to 305 s each on 16 vCPUs (Intel Xeon)."]}